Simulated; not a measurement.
{"formula": "Ba4PdPtCl2", "space_group": "P2/m", "property": "optical response and colour of a metal", "method": {"name": "r²SCAN+rVV10", "program": "dft", "known_error": "In our tests on 21 metals, its reflectance near 633 nm missed the measured one by 4 percentage points in the median, but by 19 to 28 in copper, TiN and AuAl₂, and in an earlier test by 38 in VN."}, "notes": ["The spectrum is that of independent particles, without local fields or spin–orbit coupling. The free electrons' damping isn't calculated, but taken as 0.1 eV. The transitions between bands are smeared by 0.1 eV, and their lifetimes, which would smooth peaks and dips, are left out.", "A reflectance is a flat surface's at normal incidence, and the colour is that of its mirror reflection in daylight. They and ε are means over polarisations. The film is free-standing and has that mean ε, and the sunlight is AM1.5G. The sphere is far smaller than the wavelength, and a value for a range is a mean over photon energy. The dip is the lowest clear local minimum from 390 to 750 nm, and its place is only rough.", "The lowest plasmon is taken as the first energy at which ε₁ rises through zero with an ε₂ under 2, or under 5 if that zero is sharp. The strongest peak of energy loss can lie far higher."], "values": {"unscreened_plasma_energy_of_free_electrons_eV": 2.79, "least_unscreened_plasma_energy_over_polarisations_eV": 1.33, "polarisation_of_plasmon_and_onset": "in the direction in which the crystal conducts best", "lowest_plasmon_eV": 1.41, "interband_onset_eV": 0.59, "width_of_clear_window_above_plasmon_eV": 0.0, "reflectance_percent": {"450 nm": 23, "550 nm": 23, "633 nm": 22, "650 nm": 22}, "permittivity_at_633_nm": {"ε1": 5.1, "ε2": 3.9}, "dip_in_reflectance": {"wavelength_nm": 510, "reflectance_percent": 19}, "interband_ε2": {"0.5 eV": 0.13, "0.75 eV": 4.6, "1 eV": 7.7, "1.25 eV": 3.5, "1.5 eV": 1.6, "2 eV": 4.0, "3 eV": 5.8, "5 eV": 4.6}, "colour_CIELAB": {"L*": 54, "a*": 4, "b*": -1, "C*": 4}, "sunlight_absorbed_by_an_opaque_piece_percent": 70, "daylight_through_a_10_nm_film_percent": 66, "width_of_hyperbolic_range_eV": 0.22, "absorption_of_a_small_sphere_in_water_um2_per_um3": {"400 to 700 nm": 13, "700 to 1350 nm": 14}, "mean_interband_ε2_from_800_to_2500_nm": 4.1}, "structure": {"cell": {"a": 7.709, "b": 4.446, "c": 8.294, "beta": 107.93}, "sites": [["Ba", "2m", 0.2611, 0, 0.7745], ["Ba", "2n", 0.2447, 0.5, 0.2258], ["Pd", "1a", 0, 0, 0], ["Pt", "1e", 0.5, 0.5, 0], ["Cl", "1f", 0, 0.5, 0.5], ["Cl", "1g", 0.5, 0, 0.5]], "relaxed_in": "r²SCAN+rVV10", "starting_structure": "a calculated one from the Alexandria database"}, "ground_state": {"method": "r²SCAN+rVV10", "program": "dft", "energy_above_hull_meV_per_atom": 28, "magnetic_order": "none"}, "notes_on_the_results": {"notes": ["The free electrons' plasma energy is 2.79 eV (3.3 along b, 3.3 along a and 1.3 perpendicular to the ab plane). The plasmon is given for light polarised in the direction in which the crystal conducts best. With the transitions between bands, the lowest plasmon lies at 1.41 eV, where that polarisation's ε₁ rises through zero and ε₂, with the free electrons' part, is 1.8.", "Up to 8 eV, the mean ε₂ of the transitions between bands has 5 peaks, of which the lowest in energy and the most prominent are 7.7 at 1.0 eV, 5.8 at 3.0 eV, 7.0 at 3.7 eV and 3.8 at 7.0 eV. For light polarised in the direction in which the crystal conducts best, the ε₂ of the transitions between bands first reaches 1 at 0.59 eV. It is over 1 at the plasmon, so no clear window, in which it would stay under 1, opens there.", "Between 0.5 and 5 eV, a small sphere of it in water absorbs with its most prominent peak at 1.28 eV, where its cross-section for each volume is 36 μm² per μm³ and ε is −2.7 + 2.6i for the polarisation that absorbs most. By 5 eV that cross-section has risen further, to 72. The sphere's plasmon needs ε₁ near −3.5 and a small ε₂.", "From 0.48 eV to 0.70 eV the crystal is hyperbolic: ε₁ is negative for one polarisation and positive for another, and in both larger in size than ε₂. The loss matters least at 0.55 eV, where ε is −23 + 6.6i along a and 4.0 + 1.1i perpendicular to the ab plane. Its lower end is set by the positive ε₁, and just beyond it ε is 1.4 + 1.7i perpendicular to the ab plane. Its upper end is set by the negative ε₁, and just beyond it ε is −7.3 + 7.8i along b."]}, "run_times": {"this_property": ["r²SCAN+rVV10 single point with independent-particle optics (8 atoms, 240 k-points, 120-point k-mesh for the optics, 149 bands, k·p interpolation between the k-points): 50 s on 16 vCPUs (Intel Xeon)."]}}